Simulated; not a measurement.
{"formula": "Ti3Mo2Pt", "space_group": "Cmmm", "property": "Bader charges", "method": {"name": "r²SCAN, with Bader's analysis of the density", "program": "our DFT code", "known_error": "In our tests on over 100 crystals, our DFT code's and VASP's mean charges of an element differed by 0.01 e in the median, and by about 0.3 e at most, in perchlorates, where our DFT code's match a calculation with all the electrons."}, "notes": ["Sites are numbered by element in the order of the structure's list, and are given only where an element's atoms differ by 0.05 e or more.", "A Bader charge is not an oxidation state: in a salt it's usually smaller, and in an alloy it also counts how the atoms share the space.", "Our own script averages the atoms' charges, and gives any maximum of the density on a bond between two like atoms of a non-metal or metalloid to those atoms.", "Electrons between the atoms, as in an electride, count as an atom's unless the density has a maximum there.", "The values leave out spin–orbit coupling."], "values": {"mean_charges_e": {"Ti": 1.25, "Mo": -0.94, "Pt": -1.86}, "charges_of_unlike_sites_e": {"Mo1": -1.17, "Mo2": -0.65, "Mo3": -0.96}, "mean_basin_volumes_Å3": {"Ti": 10.0, "Mo": 20.0, "Pt": 23.2}}, "structure": {"cell": {"a": 4.438, "b": 13.329, "c": 6.294}, "sites": [["Ti", "4k", 0, 0, 0.2468], ["Ti", "8n", 0, 0.3345, 0.2442], ["Mo", "2b", 0.5, 0, 0], ["Mo", "2c", 0.5, 0, 0.5], ["Mo", "4i", 0, 0.1683, 0], ["Pt", "4j", 0, 0.1662, 0.5]], "relaxed_in": "r²SCAN", "starting_structure": "a calculated one from the Alexandria database"}, "ground_state": {"method": "r²SCAN", "program": "our DFT code", "energy_above_hull_meV_per_atom": 41, "magnetic_order": "none"}, "run_times": {"this_property": ["Our DFT code, r²SCAN single point with Bader charges (12 atoms, 480 k-points): 41 s on 4 vCPUs (AMD EPYC)."]}}